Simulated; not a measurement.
{"formula": "MnAu4Zn5", "space_group": "P4/mmm", "property": "orbital make-up of the electronic states", "method": {"name": "r²SCAN, with Löwdin's projections of the states", "program": "our DFT code", "known_error": "In our tests on 61 crystals, our DFT code and VASP agreed within 0.05 eV on a centre and 1 point on a share nine times in ten, but another choice of orbitals often changes a share by 10 to 60% of itself, and typically moves a centre by 0.1 eV, or by 0.3 for an early metal's d and 0.7 for a metal's p."}, "notes": ["Our DFT code projects the states on free atoms' orbitals, made orthogonal by Löwdin's method, and our own script averages over energy, so counts and shares are approximate.", "A shell's centre is the mean energy of the middle 80% of its filled states, over all its element's atoms, and its marks are the means around their 10% and 90% points. Its count includes its share of the bonds, so a formally empty shell has one too.", "In our tests against measurement (in arXiv:1505.05245 and arXiv:2007.11150), r²SCAN put the d states of Zn and Cd 1.6 to 3.2 eV too high.", "Energies are from the Fermi level, and states are counted down to −12 eV, or −17 for Zn 3d. A shell may have gaps between its marks, so its centre is a mean and needn't be a level. Weight in a distant band can pull a mark far out, and the centre too.", "Densities of states are of both spins, and are converged to about 5%, except beside narrow peaks and in dips. Those at the Fermi level are averaged over about 0.1 eV, so beside a steep edge they take in its tail.", "These states are calculated without spin–orbit coupling, which would split Au 5d.", "The remaining notes are on the crystal's structure and ground state.", "r²SCAN can give a metal moments that are too large, or that the real one lacks, and can choose the wrong order."], "caution": "Some of these results are doubtful; see the notes after them.", "structure": {"cell": {"a": 3.218, "c": 14.863}, "sites": [["Mn", "1a", 0, 0, 0], ["Au", "2g", 0, 0, 0.1923], ["Au", "2g", 0, 0, 0.3969], ["Zn", "1d", 0.5, 0.5, 0.5], ["Zn", "2h", 0.5, 0.5, 0.096], ["Zn", "2h", 0.5, 0.5, 0.2968]], "relaxed_in": "r²SCAN", "starting_structure": "a calculated one from the Alexandria database"}, "values": {"filled_shells": {"Mn 3d": {"electrons_per_atom": 5.7, "centre_eV": -3.44, "lower_mark_eV": -5.2, "upper_mark_eV": -1.3}, "Au 5d": {"electrons_per_atom": 9.8, "centre_eV": -5.19, "lower_mark_eV": -7.2, "upper_mark_eV": -3.8}, "Zn 3d": {"electrons_per_atom": 10.0, "centre_eV": -7.9, "lower_mark_eV": -8.3, "upper_mark_eV": -6.9}}, "states_at_the_fermi_level_per_eV_per_atom": 0.23, "mean_states_per_eV_per_atom_in_ranges_from_the_fermi_level": {"−1.5 to 0 eV": 0.29, "−0.3 to 0 eV": 0.25, "0 to 0.3 eV": 0.23, "0 to 1.5 eV": 0.37}, "shares_at_the_fermi_level_percent": {"Mn 3d": 21, "Au 5d": 8, "Zn 3d": 1, "the rest": 70}, "states_at_the_fermi_level_per_eV_per_atom_of_its_element": {"Mn 3d": 0.48, "Au 5d": 0.048, "Zn 3d": 0.005}}, "ground_state": {"method": "r²SCAN", "program": "our DFT code", "energy_above_hull_meV_per_atom": 36, "magnetic_order": "antiferromagnetic"}, "notes_on_the_results": {"notes": ["Within 1.5 eV of the Fermi level the density of states, per eV and atom and averaged over about 0.1 eV, is highest (0.58) at +1.10 eV. Within 1.5 eV of the Fermi level it is lowest (0.22) at +0.25 eV.", "The rest of the states lies in shells that aren't named, such as most elements' outer s, or in no orbital, as between the atoms. At the Fermi level it is so large that the named shells are a poor description. Most metals' empty p shells aren't projected on, so their neighbours' counts and shares take in part of that weight."]}, "run_times": {"this_property": ["Our DFT code, r²SCAN single point with density of states (20 atoms, 192 k-points, 1,125-point k-mesh for the density of states, spin-polarised): 64 s on 16 vCPUs (AMD EPYC)."]}}